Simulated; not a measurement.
{"series": "A molecule breaks one of a surface atom's bonds (the etchant: Br₂; the proton's relay: none; the surface: Ge(100)-(2×1), with one H on each dimer atom; the site: 1; the atom's end groups at first: Br; the kind of bond: one to the solid; the earlier steps' gas: HBr)", "what_changes": "the number of earlier steps on that atom, and where an atom has unlike bonds the one that breaks", "about": "These values are gathered from the members' own records, and the series may have further members that aren't given here. A pair of members is compared in the methods that have both. The methods disagree on it if two put it in opposite orders, each by more than any stated margin, and it's otherwise too close to tell if one is within that margin. Signs are counted likewise. A percentage is null where the mean size is within the margin. Agreement between methods doesn't show that they're right.", "quantities": [{"quantity": "the reaction energy, in eV", "methods_and_checks": ["Plane-wave PAW DFT on slabs in VASP 6.6.1, with no zero-point terms. A learned potential proposed the structures, r²SCAN+rVV10 converged them, and any other method is a single point on those. Where 17 saddles from the same search were set against experiments, mostly for small molecules on silicon and metals, r²SCAN+rVV10's energy from the gas was off by 0.38 eV on average (70% of their mean size), and too low in 16. Against seven measured activation energies of eliminations from silanes, halodisilanes and germanes in the gas, r²SCAN+rVV10 with zero-point terms was off by 0.18 eV on average (8%), and missed our mark on the changes between like reactions (0.28 eV off, or about 100% of their mean size). On those molecules ωB97M-V (7%) and CCSD(T) (5%) met our marks. The highest step of one atom's removal didn't predict the measured activation energies of eight whole etches of Si and SiO₂, and missed our mark. Three of those, all by halogens or their atoms, had a stage for which no path to a stable product was found, and the other five were off by 0.8 eV on average (about 80%). These checks, and any counts of repeated searches, are from calculations in our DFT code, another code. The quickest 26 of 28 steps that were searched afresh in both codes had the same sort of outcome, though in one a search found only a part of the path. Their r²SCAN+rVV10 barriers and other energies differed by a mean 0.018 eV (under 2%), and by at most 0.05 eV but for two reaction energies (0.13 and 0.28 eV), whose searches probably found different products. The other 2 weren't compared. RPBE has no dispersion term, so can put a state that dispersion binds, as it does a large adsorbed molecule, far too high. The methods' agreement is therefore also counted without it."], "members": [{"member": "0, (*Ge)₂(*GeH)GeBr, bond to *Ge (a back bond)", "note": "Its own record lists a doubt. A search for the etchant's first reaction there has a record of its own.", "r²SCAN+rVV10": -1.08, "HSE06-D3(BJ)": -1.07, "rev-vdW-DF2": -1.12, "RPBE": -0.07}, {"member": "0, (*Ge)₂(*GeH)GeBr, bond to *GeH (a dimer bond)", "note": "Its own record lists a doubt. A search for the etchant's first reaction there has a record of its own.", "r²SCAN+rVV10": -2.25, "HSE06-D3(BJ)": -2.36, "rev-vdW-DF2": -2.09, "RPBE": -1.1}, {"member": "1, (*Ge)₂GeBr₂, bond to *Ge (a back bond)", "note": "Its own record lists a doubt. A search for the etchant's first reaction there has a record of its own. It's to the lowest product found. The first search's product gives -1.18 eV in r²SCAN+rVV10. In the lowest product one of the etchant's atoms bridges two others.", "r²SCAN+rVV10": -1.42, "HSE06-D3(BJ)": -1.44, "rev-vdW-DF2": -1.34, "RPBE": -0.43}], "agreement": {"margin": 0.03, "all methods but RPBE": {"on_each_member's_sign": {"agree": 3, "disagree": 0}, "on_each_pair's_order": {"agree": 3, "disagree": 0}}, "all methods": {"on_each_member's_sign": {"agree": 3, "disagree": 0}, "on_each_pair's_order": {"agree": 3, "disagree": 0}}, "HSE06-D3(BJ) against r²SCAN+rVV10": {"on_each_member's_sign": {"agree": 3, "disagree": 0}, "on_each_pair's_order": {"agree": 3, "disagree": 0}, "mean_difference": -0.04, "mean_absolute_difference_as_percent_of_the_mean_size": 2.9, "mean_absolute_difference_in_changes_between_members_as_percent_of_their_mean_size": 10.3}, "rev-vdW-DF2 against r²SCAN+rVV10": {"on_each_member's_sign": {"agree": 3, "disagree": 0}, "on_each_pair's_order": {"agree": 3, "disagree": 0}, "mean_difference": 0.0667, "mean_absolute_difference_as_percent_of_the_mean_size": 5.9, "mean_absolute_difference_in_changes_between_members_as_percent_of_their_mean_size": 17.1}, "RPBE against r²SCAN+rVV10": {"on_each_member's_sign": {"agree": 3, "disagree": 0}, "on_each_pair's_order": {"agree": 3, "disagree": 0}, "mean_difference": 1.05, "mean_absolute_difference_as_percent_of_the_mean_size": 66.3, "mean_absolute_difference_in_changes_between_members_as_percent_of_their_mean_size": 13.7}}}]}